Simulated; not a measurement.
{"formula": "Pr3Ga3Ge2O10S3", "space_group": "P-62c", "property": "the band gap in the modified Becke–Johnson potential, a semilocal stand-in for a hybrid", "method": {"name": "the mBJ potential, starting from the crystal as relaxed in r²SCAN", "program": "VASP 6.6.1", "run_in": "mBJ", "in_general": "Tran and Blaha's potential (2009) is made for gaps. It is self-consistent on the ground state's structure and magnetic order, without spin–orbit coupling. In our tests against measured gaps, it erred by 0.2 eV without bias for 29 common s–p semiconductors, where r²SCAN was 0.55 too low. mBJ averaged 0.7 too low for wide-gap insulators, 0.4 for empty d shells and 1.3 for copper(I). Open d shells can be far off. VASP gives the potential and its levels, and our own scripts find the band edges.", "caveats": ["The authors of mBJ fitted its two parameters to the measured band gaps of 23 solids, and this crystal may have been among them.", "The starting structure is from Yan et al., Dalton Transactions, 2025, doi:10.1039/d5dt01100k, with one misprinted coordinate corrected.", "Our PAW files hold the 4f electrons of Pr in the core, as those of a trivalent ion, so its 4f moments and levels are left out unless a method treats that shell by name."]}, "structure": {"cell": {"a": 10.102, "c": 7.416}, "sites": [["Pr", "6h", 0.0299, 0.3851, 0.25], ["Ga", "6g", 0.8103, 0, 0], ["Ge", "4f", "1/3", "2/3", 0.008], ["O", "2c", "1/3", "2/3", 0.25], ["O", "6g", 0.177, 0, 0], ["O", "12i", 0.1599, 0.5043, 0.536], ["S", "6h", 0.0183, 0.6925, 0.25]], "relaxed_in": "r²SCAN", "starting_structure": "a measured one, from a paper's table"}, "values": {"band_gap_in_mBJ_in_eV": 4.74, "excess_of_the_least_direct_gap_over_the_band_gap_in_mBJ_in_eV": null}, "notes_on_the_results": {"notes": ["Band gap in mBJ, by VASP, on the structure that r²SCAN gave: 4.74 eV. Whether it is direct is left open, since the calculated cell is nearly 2 copies of a smaller one, whose bands it folds together.", "The potential's strength c, which follows from the cell's mean of |∇ρ|/ρ, is 1.35. Becke and Johnson's own potential has c = 1.", "Band gap in r²SCAN itself, by our DFT code in the ground state: 3.73 eV."]}, "run_times": {"this_calculation": ["VASP, mBJ ground state and band-edge search (42 atoms, 3×3×3 k-mesh): 26 min on 16 vCPUs (Intel Xeon)."]}}